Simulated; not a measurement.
{"formula": "Y5ZrBi6", "space_group": "C2/m", "property": "Bader charges", "method": {"name": "r²SCAN+rVV10, with Bader's analysis of the density", "program": "our DFT code", "known_error": "In our tests on over 100 crystals, our DFT code's and VASP's mean charges of an element differed by 0.01 e in the median, and by about 0.3 e at most, in perchlorates, where our DFT code's match a calculation with all the electrons."}, "notes": ["A Bader charge is not an oxidation state: in a salt it's usually smaller, and in an alloy it also counts how the atoms share the space.", "Our own script averages the atoms' charges, and gives any maximum of the density on a bond between two like atoms of a non-metal or metalloid to those atoms.", "Electrons between the atoms, as in an electride, count as an atom's unless the density has a maximum there.", "The values leave out spin–orbit coupling."], "values": {"mean_charges_e": {"Y": 1.68, "Zr": 1.55, "Bi": -1.66}, "mean_basin_volumes_Å3": {"Y": 17.3, "Zr": 17.7, "Bi": 42.9}}, "structure": {"cell": {"a": 7.621, "b": 13.21, "c": 7.627, "beta": 109.47}, "sites": [["Y", "2a", 0, 0, 0], ["Y", "4g", 0, 0.3296, 0], ["Y", "4h", 0, 0.1654, 0.5], ["Zr", "2d", 0, 0.5, 0.5], ["Bi", "4i", 0.2582, 0, 0.7478], ["Bi", "8j", 0.2436, 0.3372, 0.7439]], "relaxed_in": "r²SCAN+rVV10", "starting_structure": "a calculated one from the Alexandria database"}, "ground_state": {"method": "r²SCAN+rVV10", "program": "our DFT code", "energy_above_hull_meV_per_atom": 35, "magnetic_order": "none"}, "run_times": {"this_property": ["Our DFT code, r²SCAN+rVV10 single point with Bader charges (12 atoms, 294 k-points): 31 s on 16 vCPUs (Intel Xeon)."]}}